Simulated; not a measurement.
{"formula": "Sr3CaNi2", "space_group": "C2/m", "property": "magnetic ground state among collinear orders", "method": {"name": "r²SCAN+rVV10", "program": "dft", "known_error": "On metals of V to Ni other than oxides and halides in our tests, it told rightly whether a magnet has a net moment or is an antiferromagnet in 82 of 96, made strong magnets' net moments 14% too large on average, and gave moments to 13 of 22 that have no magnetic order. Its competing phases and elements may have used any of our builds. Put on one zero, their energies agreed within 0.13 meV per atom in nine of ten, but about one magnetic run in fifty ended in another state."}, "notes": ["The moments are spins alone, and a site's is that within a sphere whose radius is about 0.4 of its atom's shortest bond.", "A label such as Ni1 counts that element's sites, in the structure's order.", "Moments that are too large can reverse the polarisation's sign, as they do in iron.", "In our tests, without rVV10, r²SCAN made most magnetic metals' net moments too large, a few by over half. A weak moment can be several times too large, and even a large one may not be real."], "caution": "Some of these results are doubtful; see the notes after them.", "structure": {"cell": {"a": 18.445, "b": 4.116, "c": 12.957, "beta": 123.25}, "sites": [["Sr", "4i", 0.0883, 0, 0.4397], ["Sr", "4i", 0.0893, 0, 0.9496], ["Sr", "4i", 0.3349, 0, 0.2431], ["Ca", "4i", 0.3338, 0, 0.7312], ["Ni", "4i", 0.2598, 0, 0.4701], ["Ni", "4i", 0.2597, 0, 0.9711]], "relaxed_in": "r²SCAN+rVV10", "starting_structure": "a calculated one from the Alexandria database"}, "values": {"magnetic_order": "ferrimagnetic", "kind_of_order_is_decided_in_this_method": false, "net_moment_μB_per_formula_unit": 0.2, "magnetisation_T": 0.011, "site_moments_μB": {"Ni1": [0.31, -0.31], "Ni2": [0.42, -0.31]}, "spin_polarisation_at_fermi_level_percent": -7, "list_of_orders": [{"order": "spins opposed in all of the Ni1–Ni2 pairs at 5.88 Å and all at 7.80 Å", "energy_meV_per_magnetic_atom": 0}, {"order": "the ground state's order (spins opposed in all of the Ni1–Ni2 pairs at 5.88 Å and none at 7.80 Å)", "energy_meV_per_magnetic_atom": 1.3}, {"order": "spins opposed in none of the Ni1–Ni2 pairs at 5.88 Å and all at 7.80 Å", "energy_meV_per_magnetic_atom": 4.0}, {"order": "another order (0.4 μB on only half of the Ni)", "energy_meV_per_magnetic_atom": 5.9}]}, "ground_state": {"method": "r²SCAN+rVV10", "program": "dft", "energy_above_hull_meV_per_atom": 62}, "notes_on_the_results": {"notes": ["Another order lies about as low in the rougher runs, and the net moment is small, so the kind of order isn't decided.", "By their coarse meshes of k-points, the list's energies can be several meV off.", "The polarisation is averaged over about 0.1 eV, and is negative since it favours the minority spin.", "Spins are parallel out to 4.12 Å, and opposed in all of the Ni1–Ni2 pairs at 5.90 Å and in none of the Ni2–Ni2 pairs at 6.25 Å. DFT often gives a metal weak moments that the real one lacks, so this one's may not be real.", "This is the lowest state found from 27 collinear starts. The list's distances and energies, per Ni, are from rougher runs with fewer k-points, on the structure relaxed from parallel spins. With the two compared states relaxed and with the full k-points, this state lies 3.4 meV per Ni below the state that parallel spins led to. The order that is lowest in the list ends 3.4 meV per Ni above this one. Some spins of a parallel start turned over by themselves, so there is no relaxed parallel state to compare with. The list leaves out further states, from +12.2 up.", "In its magnetic order, a distortion shifts atoms by up to 0.01 Å, which is averaged out in the structure that is given."]}}